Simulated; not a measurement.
{"formula": "Ag2NiVSe4", "space_group": "P-42m", "property": "refractive index and optical absorption", "method": {"name": "r²SCAN+rVV10 by independent particles, moved to HSE06's gap, without excitons, local fields, phonons or spin–orbit coupling", "program": "dft", "known_error": "We have no test on magnets, and in our tests on 54 other crystals with direct gaps over 1.2 eV, it missed the refractive index measured below the gap by 3% on average."}, "notes": ["HSE06 can open a false gap in a magnetic chalcogenide, pnictide or intermetallic compound of V, Cr, Fe, Co or Ni that is really a metal, or make a real gap far too wide: in one of our tests three times the measured one.", "The onsets share the error of HSE06's gap. In our tests on 44 magnetic insulators of 3d metals, HSE06 missed the measured gap, mostly an edge of absorption, by 0.7 eV on average, and was usually too wide.", "The remaining notes are on the crystal's structure and ground state.", "r²SCAN's large moments can open a gap in a chalcogenide or pnictide of Fe, Co or Ni that is really a metal, as FeSe is, though a real gap may also be over twice as wide.", "r²SCAN+rVV10 can choose the wrong magnetic order, or give one to a crystal that really has none."], "caution": "Some of these results are doubtful; see the notes after them.", "values": {"refractive_index_at_long_wavelengths": 2.84, "electronic_permittivity": 8.07, "refractive_index_at_589_nm": 2.29, "refractive_index_at_589_nm_by_polarisation": {"across c": 1.98, "along c": 2.81}, "birefringence_at_long_wavelengths": 0.461, "birefringence_at_589_nm": 0.836, "abbe_number": null, "onset_of_direct_absorption_at_1_per_μm_eV": 1.38, "onset_above_band_gap_eV": 0.0, "onset_of_direct_absorption_at_10_per_μm_eV": 1.68, "direct_absorption_at_589_nm_per_μm": 14, "efficiency_of_an_ideal_solar_cell_0.5_μm_thick_by_direct_absorption_percent": 32.2}, "structure": {"cell": {"a": 6.012, "c": 5.58}, "sites": [["Ag", "2e", 0.5, 0, 0], ["Ni", "1b", 0.5, 0.5, 0.5], ["V", "1d", 0.5, 0.5, 0], ["Se", "4n", 0.2782, 0.2782, 0.2603]], "relaxed_in": "r²SCAN+rVV10", "starting_structure": "a calculated one from the Open Quantum Materials Database"}, "ground_state": {"method": "r²SCAN+rVV10", "program": "dft", "energy_above_hull_meV_per_atom": 85, "magnetic_order": "antiferromagnetic"}, "notes_on_the_results": {"notes": ["Every transition is moved up by 1.14 eV, which makes the least direct gap 1.38 eV, as in HSE06. That is also its band gap.", "The transition across r²SCAN+rVV10's least direct gap is weak: its Kane energy 2|p|²/m is 0.02 eV, as a mean over polarisations (0.03 across c and 0.00 along c). That is summed over the 2 transitions within about 0.03 eV of the lowest. The first transition at that point whose mean Kane energy is 1 eV or more lies 2.77 eV higher.", "Some polarisation reaches 1 per μm at 1.38 eV, and at 1.48 eV all of them do, a spread of 0.10 eV. By axis, it is first reached at 1.38 eV across c and 1.48 eV along c.", "Up to 8 eV, the mean ε₂, smoothed by 0.1 eV, has peaks of 5.3 at 1.7 eV, 8.8 at 3.3 eV and 6.9 at 4.4 eV.", "Light of 589 nm lies above the direct gap, so the index there is the real part of a complex one, which we haven't tested and which can change fast with the wavelength. The mean index rises by 0.2646 from 656 to 486 nm, for an Abbe number of 4.9, which doesn't count, since the crystal absorbs at or near those wavelengths.", "Sunlight (AM1.5G) offers 33.6 mA/cm² above the band gap of 1.38 eV, of which a film 500 nm thick on a mirror, with no reflection at its front, absorbs 32.2. With only the radiative loss of a perfect absorber with that gap, a film's efficiency would be 32.2%. That is as uncertain as the absorption near the edge.", "The shift exceeds the gap that it corrects, so the strength of the absorption near the edge is uncertain. Where that absorption is strong, the index is uncertain too, even at long wavelengths. In a magnet one shift for all transitions is crude, and those within an ion's own shell, which colour many such crystals, are missing. Its magnetic order, with its orbitals, has less symmetry than the given structure, and so adds to any difference between polarisations. Domains, or warmth, would average that part out.", "The remaining notes are on the crystal's structure and ground state.", "In its magnetic order, a distortion shifts atoms by up to 0.08 Å, which is averaged out in the structure that is given."]}, "run_times": {"this_property": ["HSE06 single point with band energies (32 atoms, 8 k-points, bands at 4 k-points, spin-polarised): 1.7 min on 32 vCPUs (AMD EPYC).", "r²SCAN+rVV10 single point with independent-particle optics (32 atoms, 108 k-points, 452 bands, k·p interpolation between the k-points, spin-polarised): 4.8 min on 16 vCPUs (AMD EPYC).", "r²SCAN+rVV10 single point with independent-particle optics (32 atoms, 108 k-points, 1 k-point for the optics, 80 empty bands, spin-polarised): 5.7 min on 16 vCPUs (AMD EPYC).", "Together these used 3.7 vCPU-hours."]}}